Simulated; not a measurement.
{"material": "amorphous Nb₀.₇Mg₀.₃O₂.₀₅ on 4H-SiC", "family": "amorphous insulators on GaN and silicon carbide", "design": {"channel": "4H-SiC", "host": "Nb", "guest": "Mg", "share": 0.3, "nitrogen": 0}, "what": "one periodic stack of amorphous Nb₀.₇Mg₀.₃O₂.₀₅ and 4H-SiC(0001), with two interfaces", "formula": "Mg9Nb22C120H24O76Si120", "method": "Quenched from the melt with the learned potential PET-MAD, and partly relaxed in r²SCAN with the channel's inner planes held. The barriers use this stack's line-up, HSE06 edges for the channel, and dielectric-dependent PBE0 edges for the vibrating glass. The channel is two mirrored halves, whose backs are capped with hydrogen and face each other across a gap.", "check_against_measurements": {"summary": "Barriers for holes were compared with 18 photoemission values from three groups, mostly of simple oxides on GaN. A change of insulator within one group's values was 0.63 eV off, against 1.03 eV for predicting no change, but among the metal oxides alone it was hardly better than predicting no change. Barriers for electrons failed the same check (1.6 eV off, no better than no change), and oxynitrides, the interface's own dipole and the other properties are unchecked.", "properties": {"barrier for holes": {"bar": "missed, with an error in a change of 0.63 eV, where 0.5 was allowed and predicting no change gives 1.03", "least_change_taken_as_resolved": "0.65 eV"}}, "failed": {"barrier for electrons": "an error in a change of 1.63 eV, against a bar of 0.50 and 1.60 for predicting no change"}}, "known_limit": "Against 12 measured cases on GaN and SiC, ten of this method's conduction edges were within about 0.8 eV, as often high as low. MgO's was about 3 eV too low, and that of an oxide of Al and Ti 1.5 eV too high. So a change in the barrier for electrons between insulators was no better than predicting none.", "caveats": ["By our own rule, a cell is partly crystallised if its cations' strongest Bragg peak is over half a perfect crystal's. Glassy ones have 0.15 to 0.4 of it, and some lie between.", "The hybrid's gaps of these glasses can miss those of real films by about 2 eV either way. Silica's is 9.9 eV against a measured 8.9 (Afanas'ev and Stesmans, 2000), and MgO's barriers on GaN are 2.3 eV for holes and 0.1 for electrons, against a measured 1.2 and 2.8 (Supardan and colleagues, 2019)."], "quench_ps": 13.8, "partly_crystallised": false, "strongest_bragg_peak_of_the_cations": 0.303, "barriers_ev": {"electrons": 0.341, "holes": 2.067}, "r2scan_gap_at_one_k_point_ev": 0.125, "largest_force_left_ev_angstrom": 0.113, "structure_from_learned_potential": {"lattice_angstrom": [[9.228, 5.328, 0.0], [-9.228, 5.328, 0.0], [0.0, 0.0, 50.554]], "sites_fractional": [["Si", 0.0032, 0.503, 0.5407], ["Si", 0.1659, 0.8355, 0.5406], ["Si", 0.0006, 0.0051, 0.5414], ["Si", 0.1676, 0.3314, 0.543], ["Si", 0.3315, 0.6674, 0.5411], ["Si", 0.3312, 0.1653, 0.542], ["Si", 0.5006, 0.5021, 0.5426], ["Si", 0.668, 0.8416, 0.5434], ["Si", 0.5014, 0.0016, 0.541], ["Si", 0.6668, 0.3365, 0.543], ["Si", 0.8396, 0.6731, 0.5424], ["Si", 0.8291, 0.1662, 0.5425], ["C", 0.1672, 0.6693, 0.5286], ["C", 0.3343, 0.0009, 0.5293], ["C", 0.1676, 0.1685, 0.5291], ["C", 0.3331, 0.5001, 0.5302], ["C", 0.4996, 0.8334, 0.5296], ["C", 0.4988, 0.3349, 0.5304], ["C", 0.6689, 0.671, 0.5317], ["C", 0.8335, 0.0027, 0.5295], ["C", 0.6659, 0.1691, 0.5292], ["C", 0.8356, 0.5042, 0.5299], ["C", 0.0011, 0.8382, 0.5291], ["C", 0.0005, 0.3329, 0.5305], ["Si", 0.1667, 0.6671, 0.4917], ["Si", 0.3337, 0.0004, 0.4921], ["Si", 0.1668, 0.1672, 0.4921], ["Si", 0.3331, 0.4994, 0.4925], ["Si", 0.5002, 0.8333, 0.4923], ["Si", 0.4997, 0.3335, 0.4927], ["Si", 0.6671, 0.6676, 0.493], ["Si", 0.8331, 0.0004, 0.4924], ["Si", 0.6666, 0.1672, 0.4923], ["Si", 0.8335, 0.5007, 0.4925], ["Si", 0.9999, 0.8341, 0.492], ["Si", 0.9999, 0.3326, 0.4926], ["C", 0.1667, 0.5, 0.4799], ["C", 0.3333, 0.8333, 0.4799], ["C", 0.1667, 1.0, 0.4799], ["C", 0.3333, 0.3333, 0.4799], ["C", 0.5, 0.6667, 0.4799], ["C", 0.5, 0.1667, 0.4799], ["C", 0.6667, 0.5, 0.4799], ["C", 0.8333, 0.8333, 0.4799], ["C", 0.6667, 1.0, 0.4799], ["C", 0.8333, 0.3333, 0.4799], ["C", 0.0, 0.6667, 0.4799], ["C", 0.0, 0.1667, 0.4799], ["Si", 0.1667, 0.5, 0.4425], ["Si", 0.3333, 0.8333, 0.4425], ["Si", 0.1667, 1.0, 0.4425], ["Si", 0.3333, 0.3333, 0.4425], ["Si", 0.5, 0.6667, 0.4425], ["Si", 0.5, 0.1667, 0.4425], ["Si", 0.6667, 0.5, 0.4425], ["Si", 0.8333, 0.8333, 0.4425], ["Si", 0.6667, 1.0, 0.4425], ["Si", 0.8333, 0.3333, 0.4425], ["Si", 0.0, 0.6667, 0.4425], ["Si", 0.0, 0.1667, 0.4425], ["C", 0.1667, 0.6667, 0.43], ["C", 0.3333, 0.0, 0.43], ["C", 0.1667, 0.1667, 0.43], ["C", 0.3333, 0.5, 0.43], ["C", 0.5, 0.8333, 0.43], ["C", 0.5, 0.3333, 0.43], ["C", 0.6667, 0.6667, 0.43], ["C", 0.8333, 0.0, 0.43], ["C", 0.6667, 0.1667, 0.43], ["C", 0.8333, 0.5, 0.43], ["C", 0.0, 0.8333, 0.43], ["C", 0.0, 0.3333, 0.43], ["Si", 0.1667, 0.6667, 0.3927], ["Si", 0.3333, 0.0, 0.3927], ["Si", 0.1667, 0.1667, 0.3927], ["Si", 0.3333, 0.5, 0.3927], ["Si", 0.5, 0.8333, 0.3927], ["Si", 0.5, 0.3333, 0.3927], ["Si", 0.6667, 0.6667, 0.3927], ["Si", 0.8333, 0.0, 0.3927], ["Si", 0.6667, 0.1667, 0.3927], ["Si", 0.8333, 0.5, 0.3927], ["Si", 0.0, 0.8333, 0.3927], ["Si", 0.0, 0.3333, 0.3927], ["C", 1.0, 0.5, 0.3803], ["C", 0.1667, 0.8333, 0.3803], ["C", 0.0, 0.0, 0.3803], ["C", 0.1667, 0.3333, 0.3803], ["C", 0.3333, 0.6667, 0.3803], ["C", 0.3333, 0.1667, 0.3803], ["C", 0.5, 0.5, 0.3803], ["C", 0.6667, 0.8333, 0.3803], ["C", 0.5, 1.0, 0.3803], ["C", 0.6667, 0.3333, 0.3803], ["C", 0.8333, 0.6667, 0.3803], ["C", 0.8333, 0.1667, 0.3803], ["Si", 1.0, 0.5, 0.3429], ["Si", 0.1667, 0.8333, 0.3429], ["Si", 0.0, 0.0, 0.3429], ["Si", 0.1667, 0.3333, 0.3429], ["Si", 0.3333, 0.6667, 0.3429], ["Si", 0.3333, 0.1667, 0.3429], ["Si", 0.5, 0.5, 0.3429], ["Si", 0.6667, 0.8333, 0.3429], ["Si", 0.5, 1.0, 0.3429], ["Si", 0.6667, 0.3333, 0.3429], ["Si", 0.8333, 0.6667, 0.3429], ["Si", 0.8333, 0.1667, 0.3429], ["C", 0.1667, 0.6667, 0.3304], ["C", 0.3333, 0.0, 0.3304], ["C", 0.1667, 0.1667, 0.3304], ["C", 0.3333, 0.5, 0.3304], ["C", 0.5, 0.8333, 0.3304], ["C", 0.5, 0.3333, 0.3304], ["C", 0.6667, 0.6667, 0.3304], ["C", 0.8333, 0.0, 0.3304], ["C", 0.6667, 0.1667, 0.3304], ["C", 0.8333, 0.5, 0.3304], ["C", 0.0, 0.8333, 0.3304], ["C", 0.0, 0.3333, 0.3304], ["H", 0.1667, 0.6667, 0.3092], ["H", 0.3333, 0.0, 0.3092], ["H", 0.1667, 0.1667, 0.3092], ["H", 0.3333, 0.5, 0.3092], ["H", 0.5, 0.8333, 0.3092], ["H", 0.5, 0.3333, 0.3092], ["H", 0.6667, 0.6667, 0.3092], ["H", 0.8333, 0.0, 0.3092], ["H", 0.6667, 0.1667, 0.3092], ["H", 0.8333, 0.5, 0.3092], ["H", 0.0, 0.8333, 0.3092], ["H", 0.0, 0.3333, 0.3092], ["Si", 0.0045, 0.5042, 0.999], ["Si", 0.1663, 0.8334, 0.9996], ["Si", 0.9998, 0.9991, 0.9994], ["Si", 0.1661, 0.3354, 0.9995], ["Si", 0.3336, 0.672, 0.9993], ["Si", 0.3356, 0.1701, 0.9999], ["Si", 0.5026, 0.5021, 0.0002], ["Si", 0.6689, 0.8378, 0.9988], ["Si", 0.505, 0.0035, 0.9998], ["Si", 0.667, 0.3351, 0.0004], ["Si", 0.8375, 0.672, 0.9982], ["Si", 0.8362, 0.1701, 0.0007], ["C", 0.1677, 0.6689, 0.0126], ["C", 0.3352, 0.0018, 0.0114], ["C", 0.1672, 0.1681, 0.0116], ["C", 0.3344, 0.5032, 0.0113], ["C", 0.5014, 0.8354, 0.0123], ["C", 0.5015, 0.3355, 0.0131], ["C", 0.6691, 0.6699, 0.0115], ["C", 0.8354, 0.0028, 0.0123], ["C", 0.6694, 0.1699, 0.0127], ["C", 0.8355, 0.5029, 0.0111], ["C", 0.0022, 0.8357, 0.0125], ["C", 0.0014, 0.3367, 0.0125], ["Si", 0.1667, 0.667, 0.0497], ["Si", 0.3335, 0.0, 0.0493], ["Si", 0.1665, 0.1667, 0.0494], ["Si", 0.3335, 0.5007, 0.0493], ["Si", 0.5002, 0.8335, 0.0495], ["Si", 0.5004, 0.3337, 0.05], ["Si", 0.6674, 0.6675, 0.0492], ["Si", 0.8336, 0.0003, 0.0496], ["Si", 0.6671, 0.1671, 0.0499], ["Si", 0.8339, 0.5008, 0.0491], ["Si", 0.0002, 0.8336, 0.0496], ["Si", 0.0002, 0.3341, 0.0497], ["C", 0.1667, 0.5, 0.0621], ["C", 0.3333, 0.8333, 0.0621], ["C", 0.1667, 1.0, 0.0621], ["C", 0.3333, 0.3333, 0.0621], ["C", 0.5, 0.6667, 0.0621], ["C", 0.5, 0.1667, 0.0621], ["C", 0.6667, 0.5, 0.0621], ["C", 0.8333, 0.8333, 0.0621], ["C", 0.6667, 1.0, 0.0621], ["C", 0.8333, 0.3333, 0.0621], ["C", 0.0, 0.6667, 0.0621], ["C", 0.0, 0.1667, 0.0621], ["Si", 0.1667, 0.5, 0.0996], ["Si", 0.3333, 0.8333, 0.0996], ["Si", 0.1667, 1.0, 0.0996], ["Si", 0.3333, 0.3333, 0.0996], ["Si", 0.5, 0.6667, 0.0996], ["Si", 0.5, 0.1667, 0.0996], ["Si", 0.6667, 0.5, 0.0996], ["Si", 0.8333, 0.8333, 0.0996], ["Si", 0.6667, 1.0, 0.0996], ["Si", 0.8333, 0.3333, 0.0996], ["Si", 0.0, 0.6667, 0.0996], ["Si", 0.0, 0.1667, 0.0996], ["C", 0.1667, 0.6667, 0.1121], ["C", 0.3333, 0.0, 0.1121], ["C", 0.1667, 0.1667, 0.1121], ["C", 0.3333, 0.5, 0.1121], ["C", 0.5, 0.8333, 0.1121], ["C", 0.5, 0.3333, 0.1121], ["C", 0.6667, 0.6667, 0.1121], ["C", 0.8333, 0.0, 0.1121], ["C", 0.6667, 0.1667, 0.1121], ["C", 0.8333, 0.5, 0.1121], ["C", 0.0, 0.8333, 0.1121], ["C", 0.0, 0.3333, 0.1121], ["Si", 0.1667, 0.6667, 0.1494], ["Si", 0.3333, 0.0, 0.1494], ["Si", 0.1667, 0.1667, 0.1494], ["Si", 0.3333, 0.5, 0.1494], ["Si", 0.5, 0.8333, 0.1494], ["Si", 0.5, 0.3333, 0.1494], ["Si", 0.6667, 0.6667, 0.1494], ["Si", 0.8333, 0.0, 0.1494], ["Si", 0.6667, 0.1667, 0.1494], ["Si", 0.8333, 0.5, 0.1494], ["Si", 0.0, 0.8333, 0.1494], ["Si", 0.0, 0.3333, 0.1494], ["C", 1.0, 0.5, 0.1618], ["C", 0.1667, 0.8333, 0.1618], ["C", 0.0, 0.0, 0.1618], ["C", 0.1667, 0.3333, 0.1618], ["C", 0.3333, 0.6667, 0.1618], ["C", 0.3333, 0.1667, 0.1618], ["C", 0.5, 0.5, 0.1618], ["C", 0.6667, 0.8333, 0.1618], ["C", 0.5, 1.0, 0.1618], ["C", 0.6667, 0.3333, 0.1618], ["C", 0.8333, 0.6667, 0.1618], ["C", 0.8333, 0.1667, 0.1618], ["Si", 1.0, 0.5, 0.1992], ["Si", 0.1667, 0.8333, 0.1992], ["Si", 0.0, 0.0, 0.1992], ["Si", 0.1667, 0.3333, 0.1992], ["Si", 0.3333, 0.6667, 0.1992], ["Si", 0.3333, 0.1667, 0.1992], ["Si", 0.5, 0.5, 0.1992], ["Si", 0.6667, 0.8333, 0.1992], ["Si", 0.5, 1.0, 0.1992], ["Si", 0.6667, 0.3333, 0.1992], ["Si", 0.8333, 0.6667, 0.1992], ["Si", 0.8333, 0.1667, 0.1992], ["C", 0.1667, 0.6667, 0.2117], ["C", 0.3333, 0.0, 0.2117], ["C", 0.1667, 0.1667, 0.2117], ["C", 0.3333, 0.5, 0.2117], ["C", 0.5, 0.8333, 0.2117], ["C", 0.5, 0.3333, 0.2117], ["C", 0.6667, 0.6667, 0.2117], ["C", 0.8333, 0.0, 0.2117], ["C", 0.6667, 0.1667, 0.2117], ["C", 0.8333, 0.5, 0.2117], ["C", 0.0, 0.8333, 0.2117], ["C", 0.0, 0.3333, 0.2117], ["H", 0.1667, 0.6667, 0.2329], ["H", 0.3333, 0.0, 0.2329], ["H", 0.1667, 0.1667, 0.2329], ["H", 0.3333, 0.5, 0.2329], ["H", 0.5, 0.8333, 0.2329], ["H", 0.5, 0.3333, 0.2329], ["H", 0.6667, 0.6667, 0.2329], ["H", 0.8333, 0.0, 0.2329], ["H", 0.6667, 0.1667, 0.2329], ["H", 0.8333, 0.5, 0.2329], ["H", 0.0, 0.8333, 0.2329], ["H", 0.0, 0.3333, 0.2329], ["O", 0.8287, 0.5462, 0.787], ["O", 0.354, 0.3333, 0.9186], ["Nb", 0.0099, 0.7641, 0.6028], ["O", 0.3496, 0.189, 0.9677], ["Nb", 0.9291, 0.4683, 0.7696], ["O", 0.1279, 0.1225, 0.8664], ["O", 0.6528, 0.321, 0.9675], ["O", 0.6214, 0.3574, 0.6393], ["O", 0.0728, 0.1923, 0.6283], ["O", 0.3864, 0.4251, 0.8704], ["O", 0.6994, 0.9082, 0.8108], ["Nb", 0.7723, 0.5467, 0.6441], ["O", 0.4847, 0.0231, 0.622], ["O", 0.1291, 0.8464, 0.8261], ["Nb", 0.029, 0.3453, 0.94], ["O", 0.746, 0.2001, 0.6194], ["O", 0.1608, 0.835, 0.573], ["O", 0.5103, 0.891, 0.8753], ["O", 0.872, 0.702, 0.5748], ["Nb", 0.7028, 0.78, 0.8336], ["O", 0.9865, 0.9865, 0.9671], ["O", 0.0108, 0.3469, 0.6714], ["Mg", 0.8334, 0.357, 0.5935], ["O", 0.6388, 0.1856, 0.8797], ["O", 0.7434, 0.1829, 0.6682], ["O", 0.4987, 0.5093, 0.5757], ["Nb", 0.1713, 0.5606, 0.6014], ["O", 0.3612, 0.2368, 0.8259], ["O", 0.332, 0.0405, 0.8765], ["Nb", 0.4695, 0.0095, 0.8929], ["O", 0.3113, 0.5293, 0.6201], ["Mg", 0.9165, 0.4183, 0.6968], ["Nb", 0.6714, 0.1765, 0.9423], ["Mg", 0.5048, 0.8276, 0.9459], ["O", 0.1404, 0.9675, 0.6131], ["O", 0.0244, 0.51, 0.9667], ["Nb", 0.5747, 0.162, 0.651], ["O", 0.8483, 0.752, 0.8226], ["Nb", 0.4822, 0.3376, 0.9439], ["Nb", 0.481, 0.4112, 0.8403], ["O", 0.9756, 0.1574, 0.8234], ["Nb", 0.1795, 0.6956, 0.9395], ["O", 0.8363, 0.8615, 0.92], ["O", 0.515, 0.1806, 0.925], ["Mg", 0.8039, 0.1237, 0.8029], ["O", 0.1568, 0.8211, 0.9671], ["O", 0.156, 0.5195, 0.9225], ["O", 0.3121, 0.1448, 0.5741], ["Nb", 0.4475, 0.4779, 0.6115], ["Mg", 0.8392, 0.0095, 0.9456], ["O", 0.0115, 0.3958, 0.6183], ["O", 0.839, 0.1767, 0.9674], ["Nb", 0.7751, 0.3236, 0.8558], ["O", 0.8749, 0.7689, 0.6315], ["O", 0.8097, 0.1615, 0.5746], ["O", 0.5022, 0.4846, 0.9677], ["Nb", 0.5177, 0.5487, 0.8992], ["O", 0.9978, 0.1877, 0.9214], ["O", 0.4399, 0.1154, 0.6739], ["Nb", 0.9216, 0.2356, 0.6431], ["O", 0.6745, 0.3471, 0.5743], ["O", 0.6051, 0.5917, 0.6351], ["O", 0.1365, 0.985, 0.9237], ["O", 0.6276, 0.4923, 0.9192], ["O", 0.6376, 0.6795, 0.8727], ["O", 0.6679, 0.8711, 0.575], ["Nb", 0.7174, 0.8227, 0.6398], ["O", 0.1735, 0.3193, 0.5759], ["O", 0.6714, 0.8532, 0.967], ["O", 0.8139, 0.0179, 0.6272], ["O", 0.8526, 0.6887, 0.9665], ["Mg", 0.6773, 0.8653, 0.8948], ["O", 0.9404, 0.4806, 0.7327], ["O", 0.8386, 0.3217, 0.9274], ["O", 0.5428, 0.5914, 0.8221], ["Mg", 0.2312, 0.042, 0.8428], ["O", 0.1512, 0.3345, 0.9673], ["Mg", 0.3362, 0.9943, 0.595], ["O", 0.9265, 0.5308, 0.8435], ["O", 0.6428, 0.4092, 0.8523], ["O", 0.0095, 0.0226, 0.574], ["O", 0.7046, 0.8306, 0.6734], ["O", 0.8822, 0.5502, 0.6155], ["Nb", 0.6455, 0.0038, 0.6011], ["O", 0.3496, 0.2857, 0.6168], ["O", 0.5057, 0.6909, 0.9168], ["O", 0.5276, 0.0143, 0.9677], ["Nb", 0.1506, 0.1483, 0.5998], ["O", 0.0261, 0.697, 0.9229], ["O", 0.5584, 0.8224, 0.6212], ["Nb", 0.9751, 0.8386, 0.9383], ["O", 0.9326, 0.2931, 0.8685], ["O", 0.0856, 0.6051, 0.7921], ["Mg", 0.2276, 0.1426, 0.8999], ["O", 0.8542, 0.5304, 0.6737], ["O", 0.4997, 0.9965, 0.5737], ["Nb", 0.9833, 0.6663, 0.8167], ["O", 0.3445, 0.8449, 0.9217], ["O", 0.8013, 0.9525, 0.8621], ["O", 0.3095, 0.6541, 0.5735], ["O", 0.3306, 0.6899, 0.967], ["O", 0.7309, 0.2202, 0.8267], ["O", 0.1583, 0.7129, 0.6158], ["Nb", 0.9661, 0.1397, 0.8583], ["O", 0.866, 0.2797, 0.7772], ["O", 0.6576, 0.0123, 0.9228], ["O", 0.0156, 0.5062, 0.5734]]}, "structure_after_r2scan": {"lattice_angstrom": [[9.228, 5.328, 0.0], [-9.228, 5.328, 0.0], [0.0, 0.0, 50.554]], "sites_fractional": [["Si", 0.0023, 0.5007, 0.5408], ["Si", 0.1651, 0.8331, 0.5408], ["Si", 0.9997, 0.0035, 0.5412], ["Si", 0.1678, 0.3303, 0.5429], ["Si", 0.3308, 0.6658, 0.5412], ["Si", 0.3312, 0.1636, 0.5419], ["Si", 0.5003, 0.501, 0.5425], ["Si", 0.6675, 0.8398, 0.5432], ["Si", 0.5012, 0.0, 0.541], ["Si", 0.6659, 0.3345, 0.5434], ["Si", 0.8388, 0.6716, 0.5425], ["Si", 0.8286, 0.1642, 0.5426], ["C", 0.1664, 0.6673, 0.5288], ["C", 0.3338, 0.9991, 0.5295], ["C", 0.1675, 0.1672, 0.5292], ["C", 0.3331, 0.4993, 0.5303], ["C", 0.4988, 0.8318, 0.5297], ["C", 0.4985, 0.3336, 0.5306], ["C", 0.6686, 0.6697, 0.5317], ["C", 0.833, 0.0011, 0.5295], ["C", 0.6657, 0.1677, 0.5294], ["C", 0.8348, 0.5026, 0.5303], ["C", 0.0007, 0.8367, 0.5292], ["C", 0.0001, 0.3313, 0.5306], ["Si", 0.1666, 0.6668, 0.4918], ["Si", 0.3336, 0.9999, 0.4921], ["Si", 0.1668, 0.1671, 0.4921], ["Si", 0.333, 0.4993, 0.4925], ["Si", 0.4999, 0.8329, 0.4923], ["Si", 0.4996, 0.3332, 0.4927], ["Si", 0.6672, 0.6674, 0.4929], ["Si", 0.833, 0.0002, 0.4923], ["Si", 0.6665, 0.167, 0.4924], ["Si", 0.8335, 0.5005, 0.4926], ["Si", 0.9999, 0.8338, 0.492], ["Si", 0.9998, 0.3322, 0.4926], ["C", 0.1667, 0.5, 0.4799], ["C", 0.3333, 0.8333, 0.4799], ["C", 0.1667, 1.0, 0.4799], ["C", 0.3333, 0.3333, 0.4799], ["C", 0.5, 0.6667, 0.4799], ["C", 0.5, 0.1667, 0.4799], ["C", 0.6667, 0.5, 0.4799], ["C", 0.8333, 0.8333, 0.4799], ["C", 0.6667, 1.0, 0.4799], ["C", 0.8333, 0.3333, 0.4799], ["C", 0.0, 0.6667, 0.4799], ["C", 0.0, 0.1667, 0.4799], ["Si", 0.1667, 0.5, 0.4425], ["Si", 0.3333, 0.8333, 0.4425], ["Si", 0.1667, 1.0, 0.4425], ["Si", 0.3333, 0.3333, 0.4425], ["Si", 0.5, 0.6667, 0.4425], ["Si", 0.5, 0.1667, 0.4425], ["Si", 0.6667, 0.5, 0.4425], ["Si", 0.8333, 0.8333, 0.4425], ["Si", 0.6667, 1.0, 0.4425], ["Si", 0.8333, 0.3333, 0.4425], ["Si", 0.0, 0.6667, 0.4425], ["Si", 0.0, 0.1667, 0.4425], ["C", 0.1667, 0.6667, 0.43], ["C", 0.3333, 0.0, 0.43], ["C", 0.1667, 0.1667, 0.43], ["C", 0.3333, 0.5, 0.43], ["C", 0.5, 0.8333, 0.43], ["C", 0.5, 0.3333, 0.43], ["C", 0.6667, 0.6667, 0.43], ["C", 0.8333, 0.0, 0.43], ["C", 0.6667, 0.1667, 0.43], ["C", 0.8333, 0.5, 0.43], ["C", 0.0, 0.8333, 0.43], ["C", 0.0, 0.3333, 0.43], ["Si", 0.1667, 0.6667, 0.3927], ["Si", 0.3333, 0.0, 0.3927], ["Si", 0.1667, 0.1667, 0.3927], ["Si", 0.3333, 0.5, 0.3927], ["Si", 0.5, 0.8333, 0.3927], ["Si", 0.5, 0.3333, 0.3927], ["Si", 0.6667, 0.6667, 0.3927], ["Si", 0.8333, 0.0, 0.3927], ["Si", 0.6667, 0.1667, 0.3927], ["Si", 0.8333, 0.5, 0.3927], ["Si", 0.0, 0.8333, 0.3927], ["Si", 0.0, 0.3333, 0.3927], ["C", 1.0, 0.5, 0.3803], ["C", 0.1667, 0.8333, 0.3803], ["C", 0.0, 0.0, 0.3803], ["C", 0.1667, 0.3333, 0.3803], ["C", 0.3333, 0.6667, 0.3803], ["C", 0.3333, 0.1667, 0.3803], ["C", 0.5, 0.5, 0.3803], ["C", 0.6667, 0.8333, 0.3803], ["C", 0.5, 1.0, 0.3803], ["C", 0.6667, 0.3333, 0.3803], ["C", 0.8333, 0.6667, 0.3803], ["C", 0.8333, 0.1667, 0.3803], ["Si", 1.0, 0.5, 0.3429], ["Si", 0.1667, 0.8333, 0.3429], ["Si", 0.0, 0.0, 0.3429], ["Si", 0.1667, 0.3333, 0.3429], ["Si", 0.3333, 0.6667, 0.3429], ["Si", 0.3333, 0.1667, 0.3429], ["Si", 0.5, 0.5, 0.3429], ["Si", 0.6667, 0.8333, 0.3429], ["Si", 0.5, 1.0, 0.3429], ["Si", 0.6667, 0.3333, 0.3429], ["Si", 0.8333, 0.6667, 0.3429], ["Si", 0.8333, 0.1667, 0.3429], ["C", 0.1667, 0.6667, 0.3304], ["C", 0.3333, 0.0, 0.3304], ["C", 0.1667, 0.1667, 0.3304], ["C", 0.3333, 0.5, 0.3304], ["C", 0.5, 0.8333, 0.3304], ["C", 0.5, 0.3333, 0.3304], ["C", 0.6667, 0.6667, 0.3304], ["C", 0.8333, 0.0, 0.3304], ["C", 0.6667, 0.1667, 0.3304], ["C", 0.8333, 0.5, 0.3304], ["C", 0.0, 0.8333, 0.3304], ["C", 0.0, 0.3333, 0.3304], ["H", 0.1667, 0.6667, 0.3092], ["H", 0.3333, 0.0, 0.3092], ["H", 0.1667, 0.1667, 0.3092], ["H", 0.3333, 0.5, 0.3092], ["H", 0.5, 0.8333, 0.3092], ["H", 0.5, 0.3333, 0.3092], ["H", 0.6667, 0.6667, 0.3092], ["H", 0.8333, 0.0, 0.3092], ["H", 0.6667, 0.1667, 0.3092], ["H", 0.8333, 0.5, 0.3092], ["H", 0.0, 0.8333, 0.3092], ["H", 0.0, 0.3333, 0.3092], ["Si", 0.0024, 0.5008, 0.9994], ["Si", 0.1647, 0.8299, 0.9998], ["Si", 0.9975, 0.9953, 0.9993], ["Si", 0.1632, 0.3314, 0.9999], ["Si", 0.3318, 0.6677, 0.9998], ["Si", 0.3313, 0.1644, 0.0013], ["Si", 0.5, 0.4968, 0.0004], ["Si", 0.6656, 0.8326, 0.9991], ["Si", 0.5027, 0.9996, 0.0004], ["Si", 0.6639, 0.3302, 0.0005], ["Si", 0.8361, 0.6691, 0.9979], ["Si", 0.833, 0.1658, 0.0009], ["C", 0.166, 0.6658, 0.0128], ["C", 0.333, 0.9976, 0.0118], ["C", 0.1639, 0.1644, 0.0119], ["C", 0.3326, 0.4992, 0.0114], ["C", 0.4993, 0.8317, 0.0125], ["C", 0.499, 0.3311, 0.0133], ["C", 0.6669, 0.6656, 0.0114], ["C", 0.833, 0.9988, 0.0122], ["C", 0.6674, 0.1666, 0.013], ["C", 0.8328, 0.4993, 0.0109], ["C", 0.0007, 0.8326, 0.0125], ["C", 0.9986, 0.3331, 0.0127], ["Si", 0.1664, 0.6666, 0.0497], ["Si", 0.333, 0.9991, 0.0495], ["Si", 0.1657, 0.166, 0.0495], ["Si", 0.3333, 0.5001, 0.0493], ["Si", 0.4999, 0.8328, 0.0496], ["Si", 0.5001, 0.3331, 0.0501], ["Si", 0.667, 0.6667, 0.0491], ["Si", 0.8333, 0.9996, 0.0495], ["Si", 0.667, 0.1668, 0.05], ["Si", 0.8334, 0.5002, 0.049], ["Si", 0.0, 0.8332, 0.0495], ["Si", 0.9997, 0.3335, 0.0498], ["C", 0.1667, 0.5, 0.0621], ["C", 0.3333, 0.8333, 0.0621], ["C", 0.1667, 1.0, 0.0621], ["C", 0.3333, 0.3333, 0.0621], ["C", 0.5, 0.6667, 0.0621], ["C", 0.5, 0.1667, 0.0621], ["C", 0.6667, 0.5, 0.0621], ["C", 0.8333, 0.8333, 0.0621], ["C", 0.6667, 1.0, 0.0621], ["C", 0.8333, 0.3333, 0.0621], ["C", 0.0, 0.6667, 0.0621], ["C", 0.0, 0.1667, 0.0621], ["Si", 0.1667, 0.5, 0.0996], ["Si", 0.3333, 0.8333, 0.0996], ["Si", 0.1667, 1.0, 0.0996], ["Si", 0.3333, 0.3333, 0.0996], ["Si", 0.5, 0.6667, 0.0996], ["Si", 0.5, 0.1667, 0.0996], ["Si", 0.6667, 0.5, 0.0996], ["Si", 0.8333, 0.8333, 0.0996], ["Si", 0.6667, 1.0, 0.0996], ["Si", 0.8333, 0.3333, 0.0996], ["Si", 0.0, 0.6667, 0.0996], ["Si", 0.0, 0.1667, 0.0996], ["C", 0.1667, 0.6667, 0.1121], ["C", 0.3333, 0.0, 0.1121], ["C", 0.1667, 0.1667, 0.1121], ["C", 0.3333, 0.5, 0.1121], ["C", 0.5, 0.8333, 0.1121], ["C", 0.5, 0.3333, 0.1121], ["C", 0.6667, 0.6667, 0.1121], ["C", 0.8333, 0.0, 0.1121], ["C", 0.6667, 0.1667, 0.1121], ["C", 0.8333, 0.5, 0.1121], ["C", 0.0, 0.8333, 0.1121], ["C", 0.0, 0.3333, 0.1121], ["Si", 0.1667, 0.6667, 0.1494], ["Si", 0.3333, 0.0, 0.1494], ["Si", 0.1667, 0.1667, 0.1494], ["Si", 0.3333, 0.5, 0.1494], ["Si", 0.5, 0.8333, 0.1494], ["Si", 0.5, 0.3333, 0.1494], ["Si", 0.6667, 0.6667, 0.1494], ["Si", 0.8333, 0.0, 0.1494], ["Si", 0.6667, 0.1667, 0.1494], ["Si", 0.8333, 0.5, 0.1494], ["Si", 0.0, 0.8333, 0.1494], ["Si", 0.0, 0.3333, 0.1494], ["C", 1.0, 0.5, 0.1618], ["C", 0.1667, 0.8333, 0.1618], ["C", 0.0, 0.0, 0.1618], ["C", 0.1667, 0.3333, 0.1618], ["C", 0.3333, 0.6667, 0.1618], ["C", 0.3333, 0.1667, 0.1618], ["C", 0.5, 0.5, 0.1618], ["C", 0.6667, 0.8333, 0.1618], ["C", 0.5, 1.0, 0.1618], ["C", 0.6667, 0.3333, 0.1618], ["C", 0.8333, 0.6667, 0.1618], ["C", 0.8333, 0.1667, 0.1618], ["Si", 1.0, 0.5, 0.1992], ["Si", 0.1667, 0.8333, 0.1992], ["Si", 0.0, 0.0, 0.1992], ["Si", 0.1667, 0.3333, 0.1992], ["Si", 0.3333, 0.6667, 0.1992], ["Si", 0.3333, 0.1667, 0.1992], ["Si", 0.5, 0.5, 0.1992], ["Si", 0.6667, 0.8333, 0.1992], ["Si", 0.5, 1.0, 0.1992], ["Si", 0.6667, 0.3333, 0.1992], ["Si", 0.8333, 0.6667, 0.1992], ["Si", 0.8333, 0.1667, 0.1992], ["C", 0.1667, 0.6667, 0.2117], ["C", 0.3333, 0.0, 0.2117], ["C", 0.1667, 0.1667, 0.2117], ["C", 0.3333, 0.5, 0.2117], ["C", 0.5, 0.8333, 0.2117], ["C", 0.5, 0.3333, 0.2117], ["C", 0.6667, 0.6667, 0.2117], ["C", 0.8333, 0.0, 0.2117], ["C", 0.6667, 0.1667, 0.2117], ["C", 0.8333, 0.5, 0.2117], ["C", 0.0, 0.8333, 0.2117], ["C", 0.0, 0.3333, 0.2117], ["H", 0.1667, 0.6667, 0.2329], ["H", 0.3333, 0.0, 0.2329], ["H", 0.1667, 0.1667, 0.2329], ["H", 0.3333, 0.5, 0.2329], ["H", 0.5, 0.8333, 0.2329], ["H", 0.5, 0.3333, 0.2329], ["H", 0.6667, 0.6667, 0.2329], ["H", 0.8333, 0.0, 0.2329], ["H", 0.6667, 0.1667, 0.2329], ["H", 0.8333, 0.5, 0.2329], ["H", 0.0, 0.8333, 0.2329], ["H", 0.0, 0.3333, 0.2329], ["O", 0.7973, 0.4596, 0.7875], ["O", 0.3396, 0.3178, 0.9203], ["Nb", 0.0068, 0.756, 0.603], ["O", 0.337, 0.1727, 0.9687], ["Nb", 0.8959, 0.3876, 0.7682], ["O", 0.1107, 0.0489, 0.863], ["O", 0.6423, 0.3095, 0.9677], ["O", 0.615, 0.3491, 0.641], ["O", 0.0746, 0.1874, 0.627], ["O", 0.3833, 0.3241, 0.8718], ["O", 0.6695, 0.819, 0.8078], ["Nb", 0.7715, 0.5372, 0.6447], ["O", 0.479, 0.0154, 0.6222], ["O", 0.1087, 0.7648, 0.8258], ["Nb", 0.0169, 0.3296, 0.9407], ["O", 0.7414, 0.1891, 0.6198], ["O", 0.1598, 0.8293, 0.5734], ["O", 0.5118, 0.8519, 0.876], ["O", 0.8696, 0.7001, 0.5752], ["Nb", 0.6758, 0.6947, 0.8311], ["O", 0.9842, 0.9811, 0.9669], ["O", 0.0141, 0.3202, 0.6717], ["Mg", 0.8309, 0.3483, 0.5936], ["O", 0.6425, 0.1501, 0.8818], ["O", 0.7474, 0.1914, 0.6689], ["O", 0.4991, 0.5087, 0.5756], ["Nb", 0.17, 0.5562, 0.6012], ["O", 0.3424, 0.1541, 0.8238], ["O", 0.3336, 0.9984, 0.8756], ["Nb", 0.468, 0.9678, 0.8936], ["O", 0.3092, 0.5269, 0.6203], ["Mg", 0.8841, 0.3649, 0.6947], ["Nb", 0.6577, 0.1614, 0.9421], ["Mg", 0.4993, 0.7992, 0.9448], ["O", 0.1361, 0.9609, 0.6129], ["O", 0.0232, 0.5065, 0.967], ["Nb", 0.5715, 0.1544, 0.6512], ["O", 0.8251, 0.6667, 0.822], ["Nb", 0.4683, 0.3163, 0.9457], ["Nb", 0.4651, 0.326, 0.8385], ["O", 0.9564, 0.0696, 0.8169], ["Nb", 0.1702, 0.6784, 0.9406], ["O", 0.8319, 0.8472, 0.9195], ["O", 0.5013, 0.1653, 0.9251], ["Mg", 0.774, 0.0344, 0.8], ["O", 0.1566, 0.8159, 0.9672], ["O", 0.1457, 0.5054, 0.9229], ["O", 0.3116, 0.1404, 0.5742], ["Nb", 0.445, 0.4741, 0.6111], ["Mg", 0.8276, 0.995, 0.9452], ["O", 0.0102, 0.3904, 0.6187], ["O", 0.8318, 0.1684, 0.9677], ["Nb", 0.766, 0.2471, 0.8535], ["O", 0.8764, 0.7603, 0.6326], ["O", 0.8102, 0.1584, 0.5749], ["O", 0.4966, 0.4718, 0.968], ["Nb", 0.4931, 0.4984, 0.8991], ["O", 0.9829, 0.1706, 0.9234], ["O", 0.4426, 0.0997, 0.6754], ["Nb", 0.9236, 0.2272, 0.6425], ["O", 0.6722, 0.3409, 0.5747], ["O", 0.6036, 0.5852, 0.6341], ["O", 0.1364, 0.9842, 0.9218], ["O", 0.6163, 0.4675, 0.919], ["O", 0.6016, 0.6139, 0.8696], ["O", 0.6673, 0.8683, 0.575], ["Nb", 0.7195, 0.8158, 0.64], ["O", 0.1752, 0.3187, 0.576], ["O", 0.6653, 0.8422, 0.9672], ["O", 0.8179, 0.0123, 0.6291], ["O", 0.8537, 0.687, 0.9663], ["Mg", 0.6701, 0.8103, 0.892], ["O", 0.8999, 0.4047, 0.7315], ["O", 0.8287, 0.3101, 0.9283], ["O", 0.5149, 0.505, 0.8209], ["Mg", 0.2158, 0.9634, 0.8421], ["O", 0.1446, 0.3268, 0.9678], ["Mg", 0.333, 0.9879, 0.595], ["O", 0.92, 0.453, 0.842], ["O", 0.6357, 0.3301, 0.8449], ["O", 0.0061, 0.0203, 0.5738], ["O", 0.7013, 0.8144, 0.6734], ["O", 0.8781, 0.5416, 0.6153], ["Nb", 0.6409, 0.9969, 0.6007], ["O", 0.3508, 0.2825, 0.6166], ["O", 0.4999, 0.6554, 0.9156], ["O", 0.5242, 0.0091, 0.9684], ["Nb", 0.1515, 0.1442, 0.5986], ["O", 0.0251, 0.6922, 0.9233], ["O", 0.5609, 0.8213, 0.6213], ["Nb", 0.9799, 0.8388, 0.938], ["O", 0.9248, 0.2119, 0.8648], ["O", 0.0575, 0.5246, 0.7894], ["Mg", 0.2474, 0.1262, 0.8943], ["O", 0.8539, 0.514, 0.6732], ["O", 0.4989, 0.9936, 0.5739], ["Nb", 0.9624, 0.5868, 0.8156], ["O", 0.3431, 0.8222, 0.9222], ["O", 0.7851, 0.8744, 0.8581], ["O", 0.3087, 0.6535, 0.5737], ["O", 0.3276, 0.6803, 0.9674], ["O", 0.7077, 0.1179, 0.8279], ["O", 0.1548, 0.7057, 0.6164], ["Nb", 0.9499, 0.0592, 0.852], ["O", 0.8337, 0.1996, 0.7761], ["O", 0.6427, 0.9932, 0.924], ["O", 0.0141, 0.5016, 0.5737]]}, "definitions": "The barrier for holes is the channel's valence edge less the insulator's, and that for electrons is the insulator's conduction edge less the channel's. By our own rule, the glass's valence edge passes over one filled level for every 20 anions, which in oxides usually puts it 0.2 to 0.7 eV under the highest, and with nitrogen can put it further. Its conduction edge passes over up to as many empty levels that are spread over fewer than ten atoms.", "run_times": ["r²SCAN and HSE06 on the channel's crystal (8 atoms): 8 s on 16 vCPUs (Intel Xeon).", "melt, quench and vibrations of the glass with PET-MAD, 6 runs (104 atoms): 2,151 to 2,569 s each on 4 vCPUs (AMD EPYC).", "r²SCAN relaxation of the glass in the DFT code, 6 runs (104 atoms): 253 to 961 s each on 16 vCPUs (AMD EPYC, Intel Xeon).", "levels of the glass in the DFT code, once with HSE06 and twice with dielectric-dependent PBE0, 6 runs (104 atoms): 271 to 392 s each on 16 vCPUs (AMD EPYC).", "melt and quench of the insulator on the channel with PET-MAD, 10 runs (275 atoms): 616 to 1,737 s each on 16 vCPUs (AMD EPYC, Intel Xeon).", "r²SCAN relaxation of the stack in the DFT code, 10 runs (371 atoms): 213 to 599 s each on 16 vCPUs (AMD EPYC, Intel Xeon)."]}